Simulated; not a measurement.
{"subject": "A step of wet etching: the Si–O bond of Si(CH₂NH₂)(OH)₂–OSiH₃, attacked in water by HF, with 3 further water molecules", "context": "The cluster is a free molecule that stands for one site of a low-k film or a silane's monolayer, with no lattice to hold it. The etchant is met in dilute HF. Clusters and etchants are crossed systematically, so this needn't be a workable etch, and one step's rate isn't a film's etch rate.", "cluster_smiles": "NC[Si:1](O)(O)[O:2][SiH3]", "etchant_smiles": "[FH:3]", "numbered_atoms": "1 is the centre, 2 leaves it, and 3 or an atom like it attacks. Protons on N, O, S and halogens are free to move, so the names are of the starting forms.", "total_charge": 0, "method": {"search": "A learned potential (OrbMol-v2), with a correction for the solvent that we fitted to DFT, searched at random for the complexes, intermediates and saddles, with protons passing directly or by way of the other molecules. It kept only paths on which the named etchant breaks the named bond, though a water may bind the centre too, and which leave the cluster's other bonds whole. So an attack by another of the molecules, on another bond or on a capping group may be faster. Most of that search ran on a quicker network that we taught to copy the potential, which then refined the lowest. All structures are closed shells, so no path by way of radicals, or of the solid's own electrons and holes, was searched.", "structures_and_vibrations": "B3LYP-D4 in PySCF, in a C-PCM continuum of water with SMD's radii (but at least 2 Å for metals), then converged the lowest candidates, followed each saddle downhill to both its ends by relaxations in short steps, and gave the vibrations, by differences of its forces. Its basis is def2-SVP on H to F, and def2-TZVP on heavier atoms without the main groups' f functions, with diffuse functions on N, chalcogens and halogens. Every structure, vibration and energy here is from DFT or beyond. ", "energies": "Final energies are single points by PySCF, in the def2-TZVPD basis with density fitting, in SMD's continuum of water at 25 °C, with SMD18's radii for Br and I and at least 2 Å for each metal. Elements past Kr have def2's scalar-relativistic core potentials, and there is no other relativity, no spin–orbit coupling and no counterpoise correction. The second continuum is C-PCM, with 1.2 times the van der Waals radii (1.32 Å for H, and at least 2.4 Å for metals) and no surface tensions. The values in a vacuum are on the same structures. There most ions with two or more negative charges don't bind their last electrons, which only the basis holds in. CCSD(T) is a composite estimate of its basis limit in a vacuum, with ωB97M-V's solvation energy added: Hartree–Fock in quadruple zeta, MP2's correlation extrapolated from triple and quadruple zeta (both by PySCF), and Psi4's DLPNO-CCSD(T) less its local MP2 in triple zeta, with its normal cut-offs, but for a tight one on pairs and looser ones on triples. The bases are jun-cc-pV(n+d)Z for H, B to F and Al to Cl, cc-pwCVnZ for the d block, and aug-cc-pwCVnZ less its highest diffuse shell for the heavier p block, with core potentials from Cu on. The d block's outer cores and the heavier p block's d shells are correlated, and other cores are frozen. On 14 small reactions of ours, the local approximation was 0.014 eV (0.6% of their mean size) from canonical CCSD(T) on average, and at most 0.04 eV (3%), and bound every complex a little too weakly.", "charges_and_bond_orders": "Charges, Wiberg's bond orders (both in intrinsic atomic orbitals) and frontier levels are ωB97M-V's in SMD. Atoms are numbered by their lines in that point's own structure, and angles are in degrees.", "free_energies": "A free energy adds to each method's energy the zero-point and thermal terms of a rigid rotor and harmonic oscillator, with Grimme's free-rotor entropy for soft modes, at 1 mol/L. Each state is the lowest arrangement that was found for it, with no symmetry number or entropy of conformers, so values are for one bond. Changes of conformer and of hydrogen bonds, the moves of protons away from an intermediate's centre or within the reactants' and products' complexes, and a metal's uptake of water are all taken to be fast.", "barriers_and_rates": "The barrier is the largest rise in free energy along the path, from the separate reactants, their complex, or any intermediate that is reached before that rise's top. B3LYP-D4, with estimated thermal terms, judges which minima off the path are so reached. But where such a minimum seemed deep enough to raise the barrier, and its way in lay within about 30 kJ/mol of that top, ωB97M-V at 25 °C settles it for all methods. Every method's barrier is along the path that is lowest by ωB97M-V, which needn't be its own lowest. Rates are Eyring's, with no tunnelling or recrossing. The continuum is that of pure water at 25 °C at every temperature, which is a rough stand-in for a hot or concentrated bath, and its own entropy is counted in the energy. Bringing molecules together costs a gas's entropy here, so a barrier from the separate reactants probably grows too fast with temperature, by roughly 15 kJ/mol in 100 K, and these rates give no reliable activation energy."}, "known_errors": "These calculations missed their check against measurements, in every method. On 31 measured rates of molecules in water, ωB97M-V's barriers are 13 kJ/mol (17%) off on average, which is over a hundredfold in rate. It orders 49 of 53 clearly different pairs of molecules' rates rightly, but its differences are about as far off as the measured ones are large. Against 19 etch rates of Si, Ge and their compounds, each taken as one site's barrier, it's 27 kJ/mol (30%) off, and orders only 16 of 21 clear pairs rightly, so it doesn't predict selectivities. Its 22 activation energies are 30 kJ/mol (51%) too low on average. No molecule tested an oxidation, fluoride's attack on Si, or any bond of Si or Ge but Si–O, and nothing tested HfO₂, ZrO₂, a low-k film or any III–V compound but AlN. For Si–O bonds, ωB97M-V's barriers are 13 kJ/mol (19%) too high on average for four methylsiloxanes with H₃O⁺ and OH⁻, but 30 (30%) too low against six etch rates of silica. In our own tests, three new searches in place of the one, with an earlier and less thorough way of following them up, moved 102 barriers by 4 kJ/mol (6%) on average, 13 of them by over 10, and by at most 26. Converging and vibrating the structures again in a triple-zeta basis on every atom moved 21 smaller cases' barriers by 1.2 kJ/mol (1.4%) on average, and by at most 4. The forces leave out the grid's response. Adding it, on a finer grid, moved 34 structures' free energies by 0.3 kJ/mol on average (0.4% of a typical barrier), and by at most 3.", "separate_reactants": {"about": "The zero of every level is the cluster alone at 1 mol/L, and the etchant together with its waters at 1 mol/L, each in the continuum.", "cluster": {"centre": "Si3", "centre's_charge": 1.85, "centre's_neighbours": [{"atoms": "Si3–O6", "group": "O(Si), which leaves", "length_ang": 1.633, "bond_order": 0.72, "charge": -1.02, "hydrogen_bonds_accepted": 0}, {"atoms": "Si3–C2", "group": "CH₂(N)", "length_ang": 1.858, "bond_order": 0.77, "charge": -0.59, "angle_from_the_leaving_atom": 111}, {"atoms": "Si3–O4", "group": "OH", "length_ang": 1.651, "bond_order": 0.74, "charge": -0.92, "hydrogen_bonds_accepted": 0, "angle_from_the_leaving_atom": 104}, {"atoms": "Si3–O5", "group": "OH", "length_ang": 1.643, "bond_order": 0.77, "charge": -0.91, "hydrogen_bonds_accepted": 0, "angle_from_the_leaving_atom": 110}], "highest_filled_eV": -9.323, "lowest_empty_eV": 0.763}, "etchant_with_its_waters": {"molecules": "HF + 3 H₂O", "highest_filled_eV": -11.694}}, "mechanism": "associative: the centre takes a new group, and the bond breaks afterwards", "lowest_path_found": [{"point": "the reactants' complex", "molecules": "Si₂CH₁₀NO₃⁺ + F⁻ + 3 H₂O", "free_energy_at_25_C_kJ_per_mol": {"ωB97M-V": -32.6, "PBE0-D3(BJ)": -40.6, "r²SCAN-D4": -43.8, "LC-ωPBE-D3(BJ)": -35.9, "ωB97M-V in C-PCM": -30.5}, "energy_without_thermal_terms_by_ωB97M-V_kJ_per_mol": -100.0, "centre": "Si3", "centre's_charge": 1.85, "centre's_neighbours": [{"atoms": "Si3–O6", "group": "O(Si), which leaves", "length_ang": 1.626, "bond_order": 0.73, "charge": -1.01, "hydrogen_bonds_accepted": 0}, {"atoms": "Si3–C2", "group": "CH₂(N)", "length_ang": 1.883, "bond_order": 0.71, "charge": -0.6, "angle_from_the_leaving_atom": 104}, {"atoms": "Si3–O4", "group": "OH", "length_ang": 1.637, "bond_order": 0.77, "charge": -0.94, "hydrogen_bonds_accepted": 0, "angle_from_the_leaving_atom": 108}, {"atoms": "Si3–O5", "group": "OH", "length_ang": 1.628, "bond_order": 0.79, "charge": -0.95, "hydrogen_bonds_accepted": 0, "angle_from_the_leaving_atom": 109}], "imaginary_modes_counted_as_real_per_cm": ["9i"]}, {"point": "saddle 1", "what": "Between the two ends of its descents, Si3–F8 forms.", "unstable_mode_per_cm": "150i", "that_mode_mostly_changes": ["Si3–F8"], "free_energy_at_25_C_kJ_per_mol": {"ωB97M-V": -8.5, "PBE0-D3(BJ)": -5.7, "r²SCAN-D4": -12.7, "LC-ωPBE-D3(BJ)": -6.6, "ωB97M-V in C-PCM": -1.9}, "energy_without_thermal_terms_by_ωB97M-V_kJ_per_mol": -80.5, "centre": "Si3", "centre's_charge": 1.82, "centre's_neighbours": [{"atoms": "Si3–O6", "group": "O(Si), which leaves", "length_ang": 1.664, "bond_order": 0.66, "charge": -1.03, "hydrogen_bonds_accepted": 0}, {"atoms": "Si3–C2", "group": "CH₂(N)", "length_ang": 1.888, "bond_order": 0.73, "charge": -0.58, "angle_from_the_leaving_atom": 97}, {"atoms": "Si3–O4", "group": "OH", "length_ang": 1.654, "bond_order": 0.75, "charge": -0.91, "hydrogen_bonds_accepted": 0, "angle_from_the_leaving_atom": 100}, {"atoms": "Si3–O5", "group": "OH", "length_ang": 1.66, "bond_order": 0.72, "charge": -0.88, "hydrogen_bonds_accepted": 1, "angle_from_the_leaving_atom": 99}, {"atoms": "Si3–F8", "group": "F", "length_ang": 2.282, "bond_order": 0.19, "charge": -0.7, "hydrogen_bonds_accepted": 1, "angle_from_the_leaving_atom": 178}]}, {"point": "intermediate 1", "what": "an adduct", "molecules": "Si₂CH₁₀NO₃F + 3 H₂O", "free_energy_at_25_C_kJ_per_mol": {"ωB97M-V": -25.1, "PBE0-D3(BJ)": -21.4, "r²SCAN-D4": -28.3, "LC-ωPBE-D3(BJ)": -24.1, "ωB97M-V in C-PCM": -18.0}, "energy_without_thermal_terms_by_ωB97M-V_kJ_per_mol": -106.4, "centre": "Si3", "centre's_charge": 1.82, "centre's_neighbours": [{"atoms": "Si3–O6", "group": "O(Si), which leaves", "length_ang": 1.782, "bond_order": 0.51, "charge": -1.03, "hydrogen_bonds_accepted": 1}, {"atoms": "Si3–C2", "group": "CH₂(N)", "length_ang": 1.906, "bond_order": 0.69, "charge": -0.59, "angle_from_the_leaving_atom": 93}, {"atoms": "Si3–O4", "group": "OH", "length_ang": 1.684, "bond_order": 0.71, "charge": -0.9, "hydrogen_bonds_accepted": 0, "angle_from_the_leaving_atom": 89}, {"atoms": "Si3–O5", "group": "OH", "length_ang": 1.692, "bond_order": 0.67, "charge": -0.88, "hydrogen_bonds_accepted": 1, "angle_from_the_leaving_atom": 92}, {"atoms": "Si3–F8", "group": "F", "length_ang": 1.743, "bond_order": 0.46, "charge": -0.67, "hydrogen_bonds_accepted": 0, "angle_from_the_leaving_atom": 179}]}, {"point": "saddle 2", "what": "Between the two ends of its descents, Si3–O6 breaks.", "unstable_mode_per_cm": "135i", "that_mode_mostly_changes": ["Si3–O6"], "free_energy_at_25_C_kJ_per_mol": {"ωB97M-V": 14.8, "PBE0-D3(BJ)": 12.1, "r²SCAN-D4": 4.4, "LC-ωPBE-D3(BJ)": 18.2, "ωB97M-V in C-PCM": 16.9}, "energy_without_thermal_terms_by_ωB97M-V_kJ_per_mol": -61.3, "centre": "Si3", "centre's_charge": 1.85, "centre's_neighbours": [{"atoms": "Si3–O6", "group": "O(Si), which leaves", "length_ang": 2.386, "bond_order": 0.2, "charge": -1.06, "hydrogen_bonds_accepted": 2}, {"atoms": "Si3–C2", "group": "CH₂(N)", "length_ang": 1.888, "bond_order": 0.73, "charge": -0.59, "angle_from_the_leaving_atom": 82}, {"atoms": "Si3–O4", "group": "OH", "length_ang": 1.644, "bond_order": 0.77, "charge": -0.89, "hydrogen_bonds_accepted": 0, "angle_from_the_leaving_atom": 84}, {"atoms": "Si3–O5", "group": "OH", "length_ang": 1.644, "bond_order": 0.75, "charge": -0.89, "hydrogen_bonds_accepted": 1, "angle_from_the_leaving_atom": 85}, {"atoms": "Si3–F8", "group": "F", "length_ang": 1.652, "bond_order": 0.55, "charge": -0.62, "hydrogen_bonds_accepted": 0, "angle_from_the_leaving_atom": 178}]}, {"point": "the products' complex", "molecules": "SiCH₇NO₂F⁺ + SiH₃O⁻ + 3 H₂O", "free_energy_at_25_C_kJ_per_mol": {"ωB97M-V": -8.5, "PBE0-D3(BJ)": -20.5, "r²SCAN-D4": -27.5, "LC-ωPBE-D3(BJ)": -9.3, "ωB97M-V in C-PCM": -7.4}, "energy_without_thermal_terms_by_ωB97M-V_kJ_per_mol": -74.0, "centre": "Si3", "centre's_charge": 1.9, "centre's_neighbours": [{"atoms": "Si3–O6", "group": "O(Si), which leaves", "length_ang": 3.569, "bond_order": 0, "charge": -1.02, "hydrogen_bonds_accepted": 3}, {"atoms": "Si3–C2", "group": "CH₂(N)", "length_ang": 1.88, "bond_order": 0.73, "charge": -0.61}, {"atoms": "Si3–O4", "group": "OH", "length_ang": 1.609, "bond_order": 0.84, "charge": -0.95, "hydrogen_bonds_accepted": 0}, {"atoms": "Si3–O5", "group": "OH", "length_ang": 1.629, "bond_order": 0.78, "charge": -0.92, "hydrogen_bonds_accepted": 1}, {"atoms": "Si3–F8", "group": "F", "length_ang": 1.618, "bond_order": 0.62, "charge": -0.59, "hydrogen_bonds_accepted": 0}]}], "barrier": {"at_25_C_kJ_per_mol": {"ωB97M-V": 47.4, "PBE0-D3(BJ)": 52.8, "r²SCAN-D4": 48.2, "LC-ωPBE-D3(BJ)": 54.1, "ωB97M-V in C-PCM": 47.4}, "range_over_the_methods_kJ_per_mol": 6.7, "that_range_as_percent_of_ωB97M-V's_barrier": 14, "by_ωB97M-V_it_runs": "from the reactants' complex to saddle 2", "its_parts_by_ωB97M-V_kJ_per_mol": {"energy_in_a_vacuum": 22.8, "the_continuum": 15.9, "zero_point_energy": 1.8, "thermal_enthalpy": -3.1, "minus_T_times_entropy": 10.1}, "the_same_rise_by_the_structures'_B3LYP-D4_kJ_per_mol": 68.4}, "rates": [{"celsius": 25, "barrier_by_ωB97M-V_kJ_per_mol": 47.4, "log10_of_the_rate_per_second_with_1_mol_per_L_of_etchant": {"ωB97M-V": 4.5, "PBE0-D3(BJ)": 3.5, "r²SCAN-D4": 4.4, "LC-ωPBE-D3(BJ)": 3.3, "ωB97M-V in C-PCM": 4.5}, "log10_of_the_dilute_rate_constant_from_the_separate_reactants_by_ωB97M-V_L_per_mol_s": "so high that the reactants' meeting would limit it"}, {"celsius": 80, "barrier_by_ωB97M-V_kJ_per_mol": 48.7, "log10_of_the_rate_per_second_with_1_mol_per_L_of_etchant": {"ωB97M-V": 5.7, "PBE0-D3(BJ)": 4.9, "r²SCAN-D4": 5.5, "LC-ωPBE-D3(BJ)": 4.7, "ωB97M-V in C-PCM": 5.7}}], "net_reaction": {"about": "That bond's reaction with the neutral reagent, between separate molecules in the continuum with no explicit water, each at 1 mol/L but for water, which is pure. Against eight measured equilibria, ωB97M-V's net reactions are 28 kJ/mol (109%) too favourable for the four in which HF replaces a borate's OH, and 6 (47%) off on average for the rest. Against the NBS tables (Wagman et al., J. Phys. Chem. Ref. Data 11, Suppl. 2, 1982), ωB97M-V in SMD hydrates a lone HF 14 kJ/mol (43%) too weakly, and a water 4 kJ/mol (16%) too strongly, which by itself makes the side with HF too high.", "smiles": "F + NC[Si](O)(O)O[SiH3] >> NC[Si](O)(O)F + O[SiH3]", "free_energy_at_25_C_kJ_per_mol": {"ωB97M-V": -30.9, "PBE0-D3(BJ)": -29.4, "r²SCAN-D4": -33.8, "LC-ωPBE-D3(BJ)": -28.0, "CCSD(T)": -29.2, "ωB97M-V in C-PCM": -27.1}, "energy_without_thermal_terms_by_ωB97M-V_kJ_per_mol": -24.1}, "starts_in_the_search": 11201, "series": ["Si(OH)₂R–OSiH₃, in which what changes is the group R on the centre", "Si(CH₂NH₂)(OH)₂–OSiH₃ with each etchant"], "structures_ang": {"the separate cluster": ["N -1.059 0.632 -1.532", "C 0.267 1.079 -1.071", "Si 1.018 -0.174 0.078", "O 1.185 -1.661 -0.619", "O 2.465 0.431 0.565", "O 0.057 -0.453 1.368", "Si -1.498 -0.588 1.896", "H -1.496 1.349 -2.113", "H -0.977 -0.198 -2.120", "H 0.977 1.313 -1.890", "H 0.149 2.013 -0.495", "H 1.740 -1.738 -1.410", "H 3.045 -0.106 1.126", "H -2.243 -1.572 1.075", "H -2.178 0.728 1.840", "H -1.448 -1.055 3.302"], "the reactants' complex": ["N -0.341 1.066 1.728", "C -0.039 1.716 0.419", "Si 0.183 0.556 -1.047", "O -1.185 -0.301 -1.319", "O 1.486 -0.404 -0.875", "O 0.420 1.549 -2.313", "Si 1.083 1.847 -3.789", "F 1.218 -2.450 0.607", "O -2.608 -0.633 1.748", "O 1.490 -0.857 2.636", "O -1.311 -2.517 0.240", "H 0.419 0.414 2.048", "H -1.224 0.502 1.711", "H 0.876 2.314 0.546", "H -0.857 2.418 0.197", "H -1.310 -1.153 -0.828", "H 1.417 -1.238 -0.310", "H 1.254 3.311 -3.930", "H 2.400 1.175 -3.902", "H 0.179 1.346 -4.853", "H -2.787 -0.934 2.652", "H -2.212 -1.411 1.289", "H -0.456 1.771 2.465", "H 1.434 -1.518 1.889", "H 2.419 -0.585 2.667", "H -0.326 -2.608 0.414", "H -1.623 -3.373 -0.089"], "saddle 1": ["N 0.699 -0.426 1.962", "C 0.287 0.849 1.314", "Si 0.466 0.984 -0.560", "O 1.893 1.561 -1.165", "O -0.382 -0.097 -1.491", "O -0.489 2.330 -0.772", "Si -0.545 3.721 -1.636", "F 1.831 -0.831 -0.338", "O -1.116 -2.513 1.331", "O 0.924 -3.274 -0.279", "O -2.812 -0.971 -0.292", "H 1.545 -0.781 1.487", "H -0.027 -1.170 1.846", "H 0.888 1.661 1.751", "H -0.760 1.045 1.581", "H 2.584 0.879 -1.134", "H 0.054 -0.960 -1.562", "H 0.507 4.667 -1.184", "H -0.357 3.459 -3.086", "H -1.875 4.341 -1.424", "H -1.358 -3.197 1.973", "H -0.444 -2.925 0.727", "H 0.877 -0.312 2.965", "H 1.325 -2.364 -0.350", "H 0.701 -3.528 -1.187", "H -2.077 -0.580 -0.806", "H -2.341 -1.567 0.329"], "intermediate 1": ["N 1.468 0.485 -1.106", "C 1.437 0.878 0.334", "Si -0.272 0.830 1.179", "O -1.025 2.259 1.654", "O -0.943 -0.679 1.548", "O -1.146 0.910 -0.372", "Si -2.247 1.983 -0.941", "F 0.560 0.768 2.709", "O -1.320 -1.518 -1.821", "O 1.265 -2.328 -1.034", "O 0.851 -2.747 1.616", "H 0.651 0.867 -1.599", "H 2.317 0.810 -1.582", "H 1.812 1.911 0.405", "H 2.154 0.236 0.860", "H -0.772 2.555 2.539", "H -1.576 -0.988 0.883", "H -3.477 2.042 -0.109", "H -1.692 3.355 -1.068", "H -2.640 1.524 -2.300", "H 1.211 -2.566 -0.072", "H -0.448 -1.917 -1.622", "H -1.288 -0.659 -1.348", "H 1.884 -2.953 -1.440", "H 1.431 -0.556 -1.199", "H 0.210 -1.998 1.697", "H 1.595 -2.506 2.189"], "saddle 2": ["N -1.033 -1.135 1.072", "C -1.668 0.204 0.969", "Si -0.823 1.410 -0.213", "O -1.561 1.836 -1.618", "O 0.807 1.572 -0.071", "O -0.304 -0.600 -1.388", "Si -0.845 -1.263 -2.758", "F -1.227 2.798 0.588", "O 1.580 -1.001 2.185", "O 2.147 -0.776 -0.565", "O 1.616 1.769 2.598", "H -0.134 -1.106 1.609", "H -0.779 -1.413 0.097", "H -2.706 0.064 0.631", "H -1.705 0.652 1.972", "H -1.523 1.214 -2.361", "H 1.244 -0.874 -0.999", "H -1.806 -2.382 -2.527", "H 0.258 -1.795 -3.611", "H -1.574 -0.243 -3.584", "H 1.394 0.823 -0.329", "H 1.656 -0.055 2.448", "H -1.649 -1.831 1.503", "H 1.952 -1.019 1.277", "H 2.810 -0.895 -1.260", "H 2.487 2.183 2.689", "H 1.385 1.863 1.647"], "the products' complex": ["N -0.899 -1.162 1.991", "C -1.706 0.091 1.899", "Si -0.971 1.406 0.775", "O -1.326 1.211 -0.782", "O 0.624 1.547 1.074", "O 0.263 -0.157 -2.187", "Si 0.152 -0.336 -3.793", "F -1.707 2.766 1.252", "O 1.584 -0.181 3.037", "O 2.215 1.062 -0.939", "O -0.185 -2.149 -0.512", "H -1.396 -1.882 2.528", "H 0.006 -0.979 2.475", "H -2.710 -0.174 1.538", "H -1.820 0.490 2.918", "H -0.700 0.657 -1.399", "H 1.533 0.588 -1.513", "H -1.076 0.309 -4.349", "H 0.103 -1.774 -4.196", "H 1.317 0.270 -4.505", "H 1.279 1.435 0.309", "H 1.561 0.186 3.933", "H -0.669 -1.571 1.046", "H 1.396 0.577 2.442", "H 2.474 1.850 -1.440", "H 0.022 -1.424 -1.177", "H 0.636 -2.656 -0.426"]}, "run_times": ["search by a learned potential (OrbMol-v2) plus a model of solvation (27 atoms): 766 s on 32 vCPUs (AMD EPYC).", "convergence of saddles, with the descents to their ends, by B3LYP-D4 in C-PCM water, in PySCF, 2 runs (27 atoms): 593 to 632 s each on 8 vCPUs (AMD EPYC).", "relaxation of the lowest candidates by B3LYP-D4 in C-PCM water, in PySCF, 3 runs (27 atoms): 366 to 520 s each on 8 vCPUs (AMD EPYC, Intel Xeon).", "vibrations by B3LYP-D4 in C-PCM water, in PySCF, 7 runs (16 to 27 atoms): 150 to 997 s each on 16 vCPUs (AMD EPYC, Intel Xeon).", "def2-TZVPD single points in PySCF, in four functionals in SMD water, and in ωB97M-V also in C-PCM and a vacuum, 13 runs (2 to 27 atoms): 11 to 1,216 s each on 4 vCPUs (AMD EPYC, Intel Xeon).", "search by a learned potential (OrbMol-v2) plus a model of solvation, 8 runs (11 to 16 atoms): 43 to 238 s each on 16 vCPUs (AMD EPYC, Intel Xeon).", "relaxation of the lowest candidates by B3LYP-D4 in C-PCM water, in PySCF, 11 runs (2 to 16 atoms): 12 to 267 s each on 4 vCPUs (AMD EPYC, Intel Xeon).", "vibrations by B3LYP-D4 in C-PCM water, in PySCF, 6 runs (2 to 12 atoms): 7 to 210 s each on 4 vCPUs (AMD EPYC, Intel Xeon).", "search by a learned potential (OrbMol-v2) plus a model of solvation, 2 runs (2 to 6 atoms): 11 to 18 s each on 4 vCPUs (AMD EPYC)."]}